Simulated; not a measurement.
{"formula": "AgZn2MnS4", "space_group": "I-42m", "property": "band gap", "method": {"name": "HSE06, without phonons or spin–orbit coupling", "program": "dft", "known_error": "In our tests HSE06 and r²SCAN disagreed on which magnets are half-metals, as on Co₂MnSi and Co₂FeSi, and we have no test of one spin's gap against measurement."}, "notes": ["HSE06 exaggerates a metal's splitting of the spins, and can make a half-metal of one that really has no such gap, or no moments.", "The calculation keeps the crystal's symmetry, so it could miss a gap that needs orbitals or charges to order, or atoms to pair.", "The remaining notes are on the crystal's structure and ground state.", "Without a U, r²SCAN can turn an insulating sulfide or selenide with moments into a metal, as r²SCAN did GaV₄S₈ in our tests, though most such metals had no gap in HSE06 either.", "r²SCAN can give a metal moments that are too large, or that the real one lacks, and can choose the wrong order."], "caution": "The crystal's structure or ground state is in some doubt; see the notes after the results.", "structure": {"cell": {"a": 5.388, "c": 11.333}, "sites": [["Ag", "2a", 0, 0, 0], ["Zn", "4d", 0, 0.5, 0.25], ["Mn", "2b", 0, 0, 0.5], ["S", "8i", 0.2362, 0.2362, 0.3683]], "relaxed_in": "r²SCAN", "starting_structure": "a calculated one from the Alexandria database"}, "values": {"band_gap_eV": 0.0, "gap_of_one_spin_eV": 3.57}, "ground_state": {"method": "r²SCAN", "program": "dft", "energy_above_hull_meV_per_atom": 65, "band_gap_eV": 0.0, "magnetic_order": "ferromagnetic"}, "notes_on_the_results": {"notes": ["It is a half-metal in HSE06: the minority spin has a gap of 3.57 eV, with the Fermi level about 0.7 eV above the gap's lower edge.", "In r²SCAN it is a half-metal too.", "The remaining notes are on the crystal's structure and ground state.", "The Mn ions lie on a symmetry axis and, by a rough count from the net moment, may have their d level partly filled. Uniform strains that split it led to no clearly lower state, but no run started from a Jahn–Teller distortion that alternates from ion to ion. So r²SCAN could have missed a gap that needs such a distortion, or an order of the orbitals or charges."]}, "run_times": {"this_property": ["HSE06 single point with band energies, 2 runs (8 atoms, 5×5×5 k-mesh, bands at 6 k-points, spin-polarised): 61 to 66 s each on 16 vCPUs (AMD EPYC).", "PBEsol+U single point, 2 runs (8 atoms, 16 k-points, spin-polarised): 5 to 6 s each on 4 vCPUs (AMD EPYC).", "PBEsol+U search for the lowest filling of the orbitals (8 atoms, 16 k-points, spin-polarised, light settings): 4 s on 4 vCPUs (AMD EPYC).", "Together these used 35 vCPU-minutes."]}}